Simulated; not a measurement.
{"subject": "A step of wet etching: the Si–N bond of Si(OSiH₃)₃–NHSiH₃, attacked in water by HF₂⁻ with NH₄⁺, with 3 further water molecules", "context": "The cluster is a free molecule that stands for one site of silicon oxynitride, with no lattice to hold it. The etchant is met in buffered HF. Clusters and etchants are crossed systematically, so this needn't be a workable etch, and one step's rate isn't a film's etch rate.", "cluster_smiles": "[SiH3]O[Si:1](O[SiH3])(O[SiH3])[NH:2][SiH3]", "etchant_smiles": "[F-:3].F.[NH4+]", "numbered_atoms": "1 is the centre, 2 leaves it, and 3 or an atom like it attacks. Protons on N, O, S and halogens are free to move, so the names are of the starting forms.", "total_charge": 0, "method": {"search": "A learned potential (OrbMol-v2), with a correction for the solvent that we fitted to DFT, searched at random for the complexes, intermediates and saddles, with protons passing directly or by way of the other molecules. It kept only paths on which the named etchant breaks the named bond, though a water may bind the centre too, and which leave the cluster's other bonds whole. So an attack by another of the molecules, on another bond or on a capping group may be faster. Most of that search ran on a quicker network that we taught to copy the potential, which then refined the lowest. All structures are closed shells, so no path by way of radicals, or of the solid's own electrons and holes, was searched.", "structures_and_vibrations": "B3LYP-D4 in PySCF, in a C-PCM continuum of water with SMD's radii (but at least 2 Å for metals), then converged the lowest candidates, followed each saddle downhill to both its ends by relaxations in short steps, and gave the vibrations, by differences of its forces. Its basis is def2-SVP on H to F, and def2-TZVP on heavier atoms without the main groups' f functions, with diffuse functions on N, chalcogens and halogens. Every structure, vibration and energy here is from DFT or beyond. ", "energies": "Final energies are single points by PySCF, in the def2-TZVPD basis with density fitting, in SMD's continuum of water at 25 °C, with SMD18's radii for Br and I and at least 2 Å for each metal. Elements past Kr have def2's scalar-relativistic core potentials, and there is no other relativity, no spin–orbit coupling and no counterpoise correction. The second continuum is C-PCM, with 1.2 times the van der Waals radii (1.32 Å for H, and at least 2.4 Å for metals) and no surface tensions. The values in a vacuum are on the same structures. There most ions with two or more negative charges don't bind their last electrons, which only the basis holds in. CCSD(T) is a composite estimate of its basis limit in a vacuum, with ωB97M-V's solvation energy added: Hartree–Fock in quadruple zeta, MP2's correlation extrapolated from triple and quadruple zeta (both by PySCF), and Psi4's DLPNO-CCSD(T) less its local MP2 in triple zeta, with its normal cut-offs, but for a tight one on pairs and looser ones on triples. The bases are jun-cc-pV(n+d)Z for H, B to F and Al to Cl, cc-pwCVnZ for the d block, and aug-cc-pwCVnZ less its highest diffuse shell for the heavier p block, with core potentials from Cu on. The d block's outer cores and the heavier p block's d shells are correlated, and other cores are frozen. On 14 small reactions of ours, the local approximation was 0.014 eV (0.6% of their mean size) from canonical CCSD(T) on average, and at most 0.04 eV (3%), and bound every complex a little too weakly.", "charges_and_bond_orders": "Charges, Wiberg's bond orders (both in intrinsic atomic orbitals) and frontier levels are ωB97M-V's in SMD. Atoms are numbered by their lines in that point's own structure, and angles are in degrees.", "free_energies": "A free energy adds to each method's energy the zero-point and thermal terms of a rigid rotor and harmonic oscillator, with Grimme's free-rotor entropy for soft modes, at 1 mol/L. Each state is the lowest arrangement that was found for it, with no symmetry number or entropy of conformers, so values are for one bond. Changes of conformer and of hydrogen bonds, the moves of protons away from an intermediate's centre or within the reactants' and products' complexes, and a metal's uptake of water are all taken to be fast.", "barriers_and_rates": "The barrier is the largest rise in free energy along the path, from the separate reactants, their complex, or any intermediate that is reached before that rise's top. B3LYP-D4, with estimated thermal terms, judges which minima off the path are so reached. But where such a minimum seemed deep enough to raise the barrier, and its way in lay within about 30 kJ/mol of that top, ωB97M-V at 25 °C settles it for all methods. Every method's barrier is along the path that is lowest by ωB97M-V, which needn't be its own lowest. Rates are Eyring's, with no tunnelling or recrossing. The continuum is that of pure water at 25 °C at every temperature, which is a rough stand-in for a hot or concentrated bath, and its own entropy is counted in the energy. Bringing molecules together costs a gas's entropy here, so a barrier from the separate reactants probably grows too fast with temperature, by roughly 15 kJ/mol in 100 K, and these rates give no reliable activation energy."}, "known_errors": "These calculations missed their check against measurements, in every method. On 31 measured rates of molecules in water, ωB97M-V's barriers are 13 kJ/mol (17%) off on average, which is over a hundredfold in rate. It orders 49 of 53 clearly different pairs of molecules' rates rightly, but its differences are about as far off as the measured ones are large. Against 19 etch rates of Si, Ge and their compounds, each taken as one site's barrier, it's 27 kJ/mol (30%) off, and orders only 16 of 21 clear pairs rightly, so it doesn't predict selectivities. Its 22 activation energies are 30 kJ/mol (51%) too low on average. No molecule tested an oxidation, fluoride's attack on Si, or any bond of Si or Ge but Si–O, and nothing tested HfO₂, ZrO₂, a low-k film or any III–V compound but AlN. For Si–N bonds, ωB97M-V's barriers are 38 kJ/mol (40%) too low on average against six etch rates of silicon nitride, and they wrongly make it faster than silica in dilute HF. In our own tests, three new searches in place of the one, with an earlier and less thorough way of following them up, moved 102 barriers by 4 kJ/mol (6%) on average, 13 of them by over 10, and by at most 26. Converging and vibrating the structures again in a triple-zeta basis on every atom moved 21 smaller cases' barriers by 1.2 kJ/mol (1.4%) on average, and by at most 4. The forces leave out the grid's response. Adding it, on a finer grid, moved 34 structures' free energies by 0.3 kJ/mol on average (0.4% of a typical barrier), and by at most 3.", "separate_reactants": {"about": "The zero of every level is the cluster alone at 1 mol/L, and the etchant together with its waters at 1 mol/L, each in the continuum. That leaves out the coming together of HF₂⁻ and NH₄⁺ from a dilute bath, whose free energy is +11 kJ/mol by ωB97M-V at 1 mol/L, from three waters round each.", "cluster": {"centre": "Si3", "centre's_charge": 1.9, "centre's_neighbours": [{"atoms": "Si3–N2", "group": "NH(Si), which leaves", "length_ang": 1.697, "bond_order": 0.79, "charge": -1.2, "hydrogen_bonds_accepted": 0}, {"atoms": "Si3–O4", "group": "O(Si)", "length_ang": 1.627, "bond_order": 0.72, "charge": -1.01, "hydrogen_bonds_accepted": 0, "angle_from_the_leaving_atom": 106}, {"atoms": "Si3–O6", "group": "O(Si)", "length_ang": 1.635, "bond_order": 0.71, "charge": -1.01, "hydrogen_bonds_accepted": 0, "angle_from_the_leaving_atom": 114}, {"atoms": "Si3–O8", "group": "O(Si)", "length_ang": 1.626, "bond_order": 0.73, "charge": -1.01, "hydrogen_bonds_accepted": 0, "angle_from_the_leaving_atom": 112}], "highest_filled_eV": -9.997, "lowest_empty_eV": 0.778}, "etchant_with_its_waters": {"molecules": "HF₂⁻ + NH₄⁺ + 3 H₂O", "highest_filled_eV": -11.541}}, "mechanism": "associative: the centre takes a new group, and the bond breaks afterwards", "lowest_path_found": [{"point": "the reactants' complex", "molecules": "Si₅H₁₃NO₃ + HF₂⁻ + NH₄⁺ + 3 H₂O", "free_energy_at_25_C_kJ_per_mol": {"ωB97M-V": 32.0, "PBE0-D3(BJ)": 28.8, "r²SCAN-D4": 29.0, "LC-ωPBE-D3(BJ)": 29.8, "ωB97M-V in C-PCM": 37.4}, "energy_without_thermal_terms_by_ωB97M-V_kJ_per_mol": -32.5, "centre": "Si3", "centre's_charge": 1.88, "centre's_neighbours": [{"atoms": "Si3–N8", "group": "NH(Si), which leaves", "length_ang": 1.702, "bond_order": 0.78, "charge": -1.2, "hydrogen_bonds_accepted": 1}, {"atoms": "Si3–O2", "group": "O(Si)", "length_ang": 1.619, "bond_order": 0.74, "charge": -1.0, "hydrogen_bonds_accepted": 0, "angle_from_the_leaving_atom": 113}, {"atoms": "Si3–O4", "group": "O(Si)", "length_ang": 1.622, "bond_order": 0.73, "charge": -1.01, "hydrogen_bonds_accepted": 0, "angle_from_the_leaving_atom": 106}, {"atoms": "Si3–O6", "group": "O(Si)", "length_ang": 1.638, "bond_order": 0.71, "charge": -1.01, "hydrogen_bonds_accepted": 1, "angle_from_the_leaving_atom": 112}]}, {"point": "saddle 1", "what": "Between the two ends of its descents, Si3–F11 forms and H29 moves from O13 to F10.", "unstable_mode_per_cm": "100i", "that_mode_mostly_changes": ["Si3–F11"], "free_energy_at_25_C_kJ_per_mol": {"ωB97M-V": 50.4, "PBE0-D3(BJ)": 58.4, "r²SCAN-D4": 45.6, "LC-ωPBE-D3(BJ)": 53.4, "ωB97M-V in C-PCM": 61.3}, "energy_without_thermal_terms_by_ωB97M-V_kJ_per_mol": -26.9, "centre": "Si3", "centre's_charge": 1.84, "centre's_neighbours": [{"atoms": "Si3–N8", "group": "NH(Si), which leaves", "length_ang": 1.703, "bond_order": 0.8, "charge": -1.17, "hydrogen_bonds_accepted": 0}, {"atoms": "Si3–O2", "group": "O(Si)", "length_ang": 1.637, "bond_order": 0.71, "charge": -1.01, "hydrogen_bonds_accepted": 0, "angle_from_the_leaving_atom": 120}, {"atoms": "Si3–O4", "group": "O(Si)", "length_ang": 1.686, "bond_order": 0.61, "charge": -1.01, "hydrogen_bonds_accepted": 1, "angle_from_the_leaving_atom": 97}, {"atoms": "Si3–O6", "group": "O(Si)", "length_ang": 1.634, "bond_order": 0.72, "charge": -1.0, "hydrogen_bonds_accepted": 0, "angle_from_the_leaving_atom": 119}, {"atoms": "Si3–F11", "group": "F", "length_ang": 2.343, "bond_order": 0.16, "charge": -0.65, "hydrogen_bonds_accepted": 2, "angle_from_the_leaving_atom": 80}], "other_changing_bonds": [{"atoms": "F10–H29", "length_ang": 1.082, "bond_order": 0.47}, {"atoms": "O13–H29", "length_ang": 1.287, "bond_order": 0.36}]}, {"point": "intermediate 1", "what": "an adduct", "molecules": "Si₅H₁₃NO₃F⁻ + HF + NH₄⁺ + 3 H₂O", "free_energy_at_25_C_kJ_per_mol": {"ωB97M-V": 32.8, "PBE0-D3(BJ)": 35.0, "r²SCAN-D4": 27.5, "LC-ωPBE-D3(BJ)": 33.8, "ωB97M-V in C-PCM": 36.6}, "energy_without_thermal_terms_by_ωB97M-V_kJ_per_mol": -43.4, "centre": "Si3", "centre's_charge": 1.84, "centre's_neighbours": [{"atoms": "Si3–N8", "group": "NH(Si), which leaves", "length_ang": 1.745, "bond_order": 0.73, "charge": -1.16, "hydrogen_bonds_accepted": 1}, {"atoms": "Si3–O2", "group": "O(Si)", "length_ang": 1.67, "bond_order": 0.67, "charge": -1.0, "hydrogen_bonds_accepted": 0, "angle_from_the_leaving_atom": 124}, {"atoms": "Si3–O4", "group": "O(Si)", "length_ang": 1.735, "bond_order": 0.55, "charge": -1.03, "hydrogen_bonds_accepted": 0, "angle_from_the_leaving_atom": 91}, {"atoms": "Si3–O6", "group": "O(Si)", "length_ang": 1.683, "bond_order": 0.65, "charge": -1.0, "hydrogen_bonds_accepted": 1, "angle_from_the_leaving_atom": 120}, {"atoms": "Si3–F11", "group": "F", "length_ang": 1.807, "bond_order": 0.41, "charge": -0.6, "hydrogen_bonds_accepted": 1, "angle_from_the_leaving_atom": 88}]}, {"point": "saddle 2", "what": "Between the two ends of its descents, H38 moves from O15 to N8.", "unstable_mode_per_cm": "964i", "that_mode_mostly_changes": ["N8–H38", "O15–H38"], "free_energy_at_25_C_kJ_per_mol": {"ωB97M-V": 51.8, "PBE0-D3(BJ)": 49.2, "r²SCAN-D4": 36.8, "LC-ωPBE-D3(BJ)": 49.2, "ωB97M-V in C-PCM": 59.0}, "energy_without_thermal_terms_by_ωB97M-V_kJ_per_mol": -30.2, "centre": "Si3", "centre's_charge": 1.86, "centre's_neighbours": [{"atoms": "Si3–N8", "group": "NH(Si), which leaves", "length_ang": 1.803, "bond_order": 0.63, "charge": -1.06, "hydrogen_bonds_accepted": 1}, {"atoms": "Si3–O2", "group": "O(Si)", "length_ang": 1.756, "bond_order": 0.53, "charge": -1.01, "hydrogen_bonds_accepted": 1, "angle_from_the_leaving_atom": 89}, {"atoms": "Si3–O4", "group": "O(Si)", "length_ang": 1.66, "bond_order": 0.69, "charge": -1.0, "hydrogen_bonds_accepted": 0, "angle_from_the_leaving_atom": 121}, {"atoms": "Si3–O6", "group": "O(Si)", "length_ang": 1.658, "bond_order": 0.69, "charge": -1.0, "hydrogen_bonds_accepted": 0, "angle_from_the_leaving_atom": 120}, {"atoms": "Si3–F10", "group": "F", "length_ang": 1.768, "bond_order": 0.44, "charge": -0.62, "hydrogen_bonds_accepted": 1, "angle_from_the_leaving_atom": 87}], "other_changing_bonds": [{"atoms": "N8–H38", "length_ang": 1.311, "bond_order": 0.41}, {"atoms": "O15–H38", "length_ang": 1.211, "bond_order": 0.43}]}, {"point": "intermediate 2", "what": "an adduct", "molecules": "Si₅H₁₄NO₃F + F⁻ + NH₄⁺ + 3 H₂O", "free_energy_at_25_C_kJ_per_mol": {"ωB97M-V": 6.5, "PBE0-D3(BJ)": 13.6, "r²SCAN-D4": 4.4, "LC-ωPBE-D3(BJ)": 7.0, "ωB97M-V in C-PCM": 21.5}, "energy_without_thermal_terms_by_ωB97M-V_kJ_per_mol": -76.9, "centre": "Si3", "centre's_charge": 1.88, "centre's_neighbours": [{"atoms": "Si3–N8", "group": "NH₂(Si), which leaves", "length_ang": 1.947, "bond_order": 0.44, "charge": -0.94, "hydrogen_bonds_accepted": 0}, {"atoms": "Si3–O2", "group": "O(Si)", "length_ang": 1.656, "bond_order": 0.68, "charge": -1.01, "hydrogen_bonds_accepted": 0, "angle_from_the_leaving_atom": 88}, {"atoms": "Si3–O4", "group": "O(Si)", "length_ang": 1.655, "bond_order": 0.69, "charge": -1.01, "hydrogen_bonds_accepted": 0, "angle_from_the_leaving_atom": 88}, {"atoms": "Si3–O6", "group": "O(Si)", "length_ang": 1.665, "bond_order": 0.69, "charge": -1.0, "hydrogen_bonds_accepted": 1, "angle_from_the_leaving_atom": 89}, {"atoms": "Si3–F10", "group": "F", "length_ang": 1.73, "bond_order": 0.48, "charge": -0.61, "hydrogen_bonds_accepted": 0, "angle_from_the_leaving_atom": 179}]}, {"point": "saddle 3", "what": "Between the two ends of its descents, Si3–N8 breaks.", "unstable_mode_per_cm": "152i", "that_mode_mostly_changes": ["Si3–N8"], "free_energy_at_25_C_kJ_per_mol": {"ωB97M-V": 22.4, "PBE0-D3(BJ)": 29.1, "r²SCAN-D4": 23.1, "LC-ωPBE-D3(BJ)": 27.0, "ωB97M-V in C-PCM": 33.2}, "energy_without_thermal_terms_by_ωB97M-V_kJ_per_mol": -45.0, "centre": "Si3", "centre's_charge": 1.95, "centre's_neighbours": [{"atoms": "Si3–N8", "group": "NH₂(Si), which leaves", "length_ang": 2.528, "bond_order": 0.16, "charge": -0.99, "hydrogen_bonds_accepted": 0}, {"atoms": "Si3–O2", "group": "O(Si)", "length_ang": 1.622, "bond_order": 0.73, "charge": -1.0, "hydrogen_bonds_accepted": 0, "angle_from_the_leaving_atom": 82}, {"atoms": "Si3–O4", "group": "O(Si)", "length_ang": 1.623, "bond_order": 0.73, "charge": -1.0, "hydrogen_bonds_accepted": 0, "angle_from_the_leaving_atom": 79}, {"atoms": "Si3–O6", "group": "O(Si)", "length_ang": 1.616, "bond_order": 0.73, "charge": -1.01, "hydrogen_bonds_accepted": 0, "angle_from_the_leaving_atom": 81}, {"atoms": "Si3–F10", "group": "F", "length_ang": 1.65, "bond_order": 0.57, "charge": -0.6, "hydrogen_bonds_accepted": 0, "angle_from_the_leaving_atom": 178}]}, {"point": "the products' complex", "molecules": "Si₄H₉O₃F₂⁻ + SiH₅N + NH₄⁺ + 3 H₂O", "free_energy_at_25_C_kJ_per_mol": {"ωB97M-V": -28.8, "PBE0-D3(BJ)": -15.3, "r²SCAN-D4": -29.0, "LC-ωPBE-D3(BJ)": -17.2, "ωB97M-V in C-PCM": -24.6}, "energy_without_thermal_terms_by_ωB97M-V_kJ_per_mol": -101.3, "centre": "Si3", "centre's_charge": 1.92, "centre's_neighbours": [{"atoms": "Si3–N8", "group": "NH₂(Si), which leaves", "length_ang": 3.932, "bond_order": 0, "charge": -1.01, "hydrogen_bonds_accepted": 1}, {"atoms": "Si3–O2", "group": "O(Si)", "length_ang": 1.672, "bond_order": 0.66, "charge": -1.0, "hydrogen_bonds_accepted": 1}, {"atoms": "Si3–O4", "group": "O(Si)", "length_ang": 1.662, "bond_order": 0.68, "charge": -1.01, "hydrogen_bonds_accepted": 1}, {"atoms": "Si3–O6", "group": "O(Si)", "length_ang": 1.659, "bond_order": 0.69, "charge": -1.01, "hydrogen_bonds_accepted": 0}, {"atoms": "Si3–F10", "group": "F", "length_ang": 1.715, "bond_order": 0.48, "charge": -0.61, "hydrogen_bonds_accepted": 1}, {"atoms": "Si3–F11", "group": "F", "length_ang": 1.753, "bond_order": 0.45, "charge": -0.62, "hydrogen_bonds_accepted": 0}]}], "barrier": {"at_25_C_kJ_per_mol": {"ωB97M-V": 51.8, "PBE0-D3(BJ)": 58.4, "r²SCAN-D4": 45.6, "LC-ωPBE-D3(BJ)": 53.4, "ωB97M-V in C-PCM": 61.3}, "range_over_the_methods_kJ_per_mol": 15.7, "that_range_as_percent_of_ωB97M-V's_barrier": 30, "by_ωB97M-V_it_runs": "from the separate reactants to saddle 2", "its_parts_by_ωB97M-V_kJ_per_mol": {"energy_in_a_vacuum": -45.3, "the_continuum": 15.0, "zero_point_energy": 14.1, "thermal_enthalpy": -7.9, "minus_T_times_entropy": 75.8}, "the_same_rise_by_the_structures'_B3LYP-D4_kJ_per_mol": 59.9}, "rates": [{"celsius": 25, "barrier_by_ωB97M-V_kJ_per_mol": 51.8, "log10_of_the_rate_per_second_with_1_mol_per_L_of_etchant_with_its_parts_together": {"ωB97M-V": 3.7, "PBE0-D3(BJ)": 2.6, "r²SCAN-D4": 4.8, "LC-ωPBE-D3(BJ)": 3.4, "ωB97M-V in C-PCM": 2.0}}, {"celsius": 80, "barrier_by_ωB97M-V_kJ_per_mol": 64.8, "log10_of_the_rate_per_second_with_1_mol_per_L_of_etchant_with_its_parts_together": {"ωB97M-V": 3.3, "PBE0-D3(BJ)": 2.4, "r²SCAN-D4": 4.3, "LC-ωPBE-D3(BJ)": 3.2, "ωB97M-V in C-PCM": 2.0}}], "net_reaction": {"about": "That bond's reaction with the neutral reagent, between separate molecules in the continuum with no explicit water, each at 1 mol/L but for water, which is pure. Against eight measured equilibria, ωB97M-V's net reactions are 28 kJ/mol (109%) too favourable for the four in which HF replaces a borate's OH, and 6 (47%) off on average for the rest. Against the NBS tables (Wagman et al., J. Phys. Chem. Ref. Data 11, Suppl. 2, 1982), ωB97M-V in SMD hydrates a lone HF 14 kJ/mol (43%) too weakly, and a water 4 kJ/mol (16%) too strongly, which by itself makes the side with HF too high.", "smiles": "F + [SiH3]N[Si](O[SiH3])(O[SiH3])O[SiH3] >> F[Si](O[SiH3])(O[SiH3])O[SiH3] + N[SiH3]", "free_energy_at_25_C_kJ_per_mol": {"ωB97M-V": -66.6, "PBE0-D3(BJ)": -61.6, "r²SCAN-D4": -71.6, "LC-ωPBE-D3(BJ)": -59.2, "CCSD(T)": -68.1, "ωB97M-V in C-PCM": -69.0}, "energy_without_thermal_terms_by_ωB97M-V_kJ_per_mol": -57.2}, "other_saddles_or_held_points": {"about": "These are the structures' own B3LYP-D4 energies, with no thermal terms, above the reactants' complex. None is on the paths above.", "list": [{"between": ["the products' complex", "an adduct"], "is_a_saddle": false, "energy_kJ_per_mol": 11.0, "changing_bonds_ang": ["Si–N 3.42"]}, {"between": ["intermediate 2", "an adduct"], "is_a_saddle": true, "energy_kJ_per_mol": 20.9, "changing_bonds_ang": ["Si–O 2.96"]}, {"between": ["the products' complex", "an adduct"], "is_a_saddle": true, "energy_kJ_per_mol": 25.0, "changing_bonds_ang": ["Si–N 3.17", "F–H 1.02", "O–H 1.38"]}, {"between": ["intermediate 2", "an adduct"], "is_a_saddle": true, "energy_kJ_per_mol": 26.3, "changing_bonds_ang": ["Si–F 2.55"]}, {"between": ["the reactants' complex", "intermediate 2"], "is_a_saddle": true, "energy_kJ_per_mol": 37.6, "changing_bonds_ang": ["Si–F 2.33"]}, {"between": ["an adduct", "an adduct"], "is_a_saddle": true, "energy_kJ_per_mol": 47.1, "changing_bonds_ang": ["Si–F 2.54", "F–H 1.06", "O–H 1.31"]}, {"between": ["the reactants' complex", "an adduct"], "is_a_saddle": true, "energy_kJ_per_mol": 48.9, "changing_bonds_ang": ["Si–O 2.46", "F–H 1.48"]}]}, "starts_in_the_search": 9771, "series": ["Si–NHSiH₃, with NH₂ or OSiH₃ on the centre, in which what changes is the number of OSiH₃ groups on the centre", "Si(OSiH₃)₃–NHSiH₃ with each etchant"], "structures_ang": {"the separate cluster": ["Si -1.515 -2.627 -0.269", "N -1.395 -1.097 0.542", "Si -0.470 0.241 0.056", "O 0.039 -0.096 -1.452", "Si 1.338 -0.160 -2.464", "O 0.831 0.514 1.007", "Si 1.923 -0.288 1.950", "O -1.337 1.615 0.076", "Si -1.200 3.212 0.478", "H -2.203 -3.566 0.648", "H -2.288 -2.540 -1.535", "H -0.168 -3.153 -0.604", "H -1.940 -1.002 1.400", "H 2.587 -0.250 -1.671", "H 1.365 1.059 -3.306", "H 1.194 -1.359 -3.321", "H 3.128 0.563 2.068", "H 1.342 -0.527 3.292", "H 2.277 -1.586 1.326", "H -1.020 3.349 1.943", "H -0.039 3.812 -0.222", "H -2.448 3.885 0.057"], "the reactants' complex": ["Si -2.027 -2.331 -0.723", "O -1.057 -1.044 -0.377", "Si -0.951 0.527 -0.001", "O -2.414 1.228 -0.003", "Si -3.606 2.031 -0.807", "O -0.013 1.171 -1.179", "Si 0.828 2.558 -1.509", "N -0.295 0.783 1.548", "Si -0.826 1.970 2.702", "F 1.471 -2.861 1.397", "F 1.084 -3.427 -0.794", "N 1.469 -1.182 -2.357", "O 3.594 -0.018 -0.964", "O -0.613 -1.930 2.892", "O 2.435 -0.390 1.476", "H -3.443 -1.891 -0.679", "H -1.811 -3.403 0.271", "H -1.707 -2.821 -2.083", "H -4.139 3.084 0.087", "H -3.054 2.644 -2.039", "H -4.682 1.077 -1.160", "H 1.714 2.891 -0.369", "H 1.632 2.303 -2.724", "H -0.121 3.671 -1.745", "H 2.306 -0.711 -1.933", "H 0.142 1.959 3.825", "H -0.883 3.340 2.129", "H -2.179 1.635 3.209", "H 1.258 -3.166 0.241", "H 0.668 -0.543 -2.280", "H 0.689 0.486 1.643", "H 1.645 -1.403 -3.341", "H 1.272 -2.056 -1.824", "H 3.802 0.920 -1.090", "H 3.225 -0.087 -0.047", "H 0.111 -2.342 2.373", "H -0.669 -1.032 2.513", "H 2.123 -1.331 1.482", "H 3.022 -0.308 2.242"], "saddle 1": ["Si -2.649 -1.210 1.085", "O -1.331 -0.229 1.081", "Si 0.283 -0.280 0.818", "O 0.769 0.828 1.992", "Si 1.695 0.768 3.351", "O 0.966 -1.663 1.357", "Si 1.246 -3.215 0.884", "N 0.962 0.511 -0.529", "Si 1.922 1.948 -0.506", "F -2.230 2.063 -1.077", "F -0.477 -1.689 -0.893", "N -1.411 2.710 1.488", "O -1.784 0.073 -2.282", "O 1.022 -2.079 -3.003", "O 0.228 0.304 -4.075", "H -2.287 -2.597 1.456", "H -3.342 -1.203 -0.223", "H -3.579 -0.668 2.107", "H 3.055 0.263 3.042", "H 1.789 2.148 3.882", "H 1.073 -0.111 4.373", "H 2.101 -3.811 1.942", "H -0.001 -4.005 0.793", "H 1.984 -3.268 -0.398", "H -0.597 2.146 1.797", "H 2.336 2.208 -1.909", "H 1.177 3.137 -0.014", "H 3.141 1.816 0.332", "H -2.006 1.146 -1.606", "H -2.198 2.532 2.121", "H 0.802 0.106 -1.447", "H -1.685 2.437 0.518", "H -1.174 3.707 1.516", "H -1.352 -0.632 -1.715", "H -1.102 0.268 -2.980", "H 0.702 -2.850 -3.494", "H 0.455 -2.029 -2.187", "H 0.883 0.976 -3.830", "H 0.611 -0.557 -3.764"], "intermediate 1": ["Si 1.920 -3.005 1.704", "O 1.270 -1.499 1.790", "Si 0.509 -0.469 0.717", "O 0.363 0.791 1.901", "Si 0.628 0.815 3.511", "O -1.162 -0.625 0.586", "Si -2.121 -1.639 -0.299", "N 1.361 0.606 -0.361", "Si 2.104 2.084 0.176", "F -2.720 2.266 -1.302", "F 0.658 -1.761 -0.538", "N -2.515 1.710 1.380", "O -0.586 1.707 -2.154", "O 0.931 -2.016 -3.191", "O -0.662 -0.037 -4.161", "H 3.019 -3.075 0.709", "H 0.899 -4.032 1.378", "H 2.480 -3.307 3.045", "H 2.055 0.602 3.866", "H 0.229 2.158 4.008", "H -0.189 -0.200 4.229", "H -3.516 -1.269 0.048", "H -1.935 -1.458 -1.756", "H -1.900 -3.058 0.066", "H -1.951 0.837 1.302", "H 2.981 2.534 -0.941", "H 1.112 3.157 0.424", "H 2.961 1.941 1.380", "H -1.753 1.990 -1.685", "H -1.989 2.420 1.898", "H 1.807 0.167 -1.166", "H -3.399 1.522 1.863", "H -2.700 2.044 0.411", "H -0.630 1.060 -2.918", "H 0.014 1.296 -1.479", "H 1.871 -1.899 -3.397", "H 0.870 -1.919 -2.213", "H -0.260 0.324 -4.966", "H -0.054 -0.764 -3.867"], "saddle 2": ["Si 0.985 -2.992 0.874", "O 0.916 -1.414 0.425", "Si -0.059 -0.620 -0.801", "O -0.416 -2.060 -1.544", "Si -1.315 -2.542 -2.835", "O -1.139 -0.007 0.298", "Si -2.132 -0.555 1.482", "N 1.394 0.335 -1.277", "Si 2.967 -0.503 -1.338", "F -0.925 0.259 -2.068", "F -0.413 3.337 0.832", "N -2.155 2.534 -0.961", "O -0.534 2.021 3.116", "O 1.650 0.448 2.445", "O 1.753 2.175 0.407", "H -0.365 -3.541 1.162", "H 1.791 -3.056 2.119", "H 1.638 -3.843 -0.151", "H -0.766 -2.006 -4.104", "H -1.255 -4.023 -2.871", "H -2.731 -2.121 -2.694", "H -2.936 -1.695 0.972", "H -1.373 -1.014 2.670", "H -3.044 0.547 1.863", "H 1.219 0.843 -2.149", "H 3.622 -0.443 -0.017", "H 2.817 -1.901 -1.791", "H 3.783 0.245 -2.325", "H 0.877 2.691 0.542", "H -3.042 2.285 -0.512", "H -2.330 3.270 -1.652", "H -1.767 1.695 -1.431", "H -1.464 2.875 -0.226", "H -0.307 2.642 3.824", "H -0.535 2.566 2.285", "H 1.353 -0.258 1.830", "H 0.828 0.881 2.777", "H 1.551 1.313 -0.419", "H 1.858 1.635 1.243"], "intermediate 2": ["Si -1.003 2.641 -3.277", "O -0.150 1.930 -2.058", "Si -0.444 0.760 -0.923", "O -0.135 -0.826 -1.281", "Si -0.851 -1.979 -2.215", "O -0.913 1.190 0.616", "Si -2.424 1.445 1.256", "N 1.415 0.931 -0.374", "Si 2.629 0.975 -1.702", "F -2.092 0.610 -1.429", "F 1.875 -1.081 1.485", "N -0.471 -2.212 1.957", "O 2.805 -2.615 -0.447", "O 0.865 0.889 2.964", "O -1.023 -0.635 4.255", "H -1.468 1.633 -4.259", "H -0.080 3.586 -3.949", "H -2.167 3.390 -2.746", "H 0.137 -3.075 -2.362", "H -1.194 -1.444 -3.554", "H -2.072 -2.512 -1.563", "H -3.207 0.188 1.291", "H -3.160 2.485 0.500", "H -2.202 1.920 2.641", "H 1.624 0.159 0.297", "H 3.912 0.487 -1.150", "H 2.772 2.377 -2.140", "H 2.178 0.101 -2.800", "H -0.323 -0.020 3.918", "H -0.393 -3.225 2.090", "H -1.160 -2.027 1.222", "H 0.471 -1.802 1.695", "H -0.784 -1.760 2.845", "H 2.454 -2.043 0.281", "H 2.106 -2.614 -1.116", "H 1.353 0.152 2.521", "H 0.292 1.217 2.246", "H 1.504 1.791 0.180", "H -0.675 -0.986 5.088"], "saddle 3": ["Si 0.755 -1.772 -2.687", "O 1.139 -0.756 -1.440", "Si 1.622 -0.723 0.109", "O 1.086 0.523 1.000", "Si 1.636 1.750 1.961", "O 1.862 -2.163 0.801", "Si 2.550 -3.058 1.997", "N -0.784 -1.393 0.494", "Si -1.202 -1.300 2.184", "F 3.186 -0.239 -0.093", "F -2.149 0.604 -1.065", "N -0.137 1.915 -2.130", "O -2.268 2.460 0.768", "O -3.109 -1.261 -2.630", "O -0.255 4.020 -0.224", "H 1.993 -2.377 -3.231", "H 0.091 -0.952 -3.723", "H -0.153 -2.840 -2.210", "H 2.507 1.190 3.022", "H 0.456 2.398 2.570", "H 2.401 2.729 1.157", "H 2.838 -2.198 3.170", "H 1.606 -4.134 2.377", "H 3.810 -3.656 1.495", "H -0.043 2.763 -1.529", "H -1.532 0.105 2.512", "H -0.059 -1.742 3.019", "H -2.366 -2.156 2.539", "H -0.876 -2.323 0.083", "H 0.712 1.343 -2.072", "H -1.307 -0.726 -0.094", "H -0.961 1.349 -1.772", "H -0.288 2.196 -3.104", "H -2.005 2.054 1.608", "H -2.259 1.715 0.108", "H -2.777 -0.541 -2.032", "H -4.074 -1.188 -2.594", "H -0.638 4.849 -0.549", "H -1.008 3.536 0.204"], "the products' complex": ["Si 1.480 3.001 0.529", "O 0.419 1.741 0.358", "Si 0.107 0.424 1.339", "O 1.124 -0.890 1.280", "Si 2.406 -1.378 2.195", "O -1.209 0.431 2.349", "Si -1.460 0.926 3.900", "N 1.363 -1.842 -1.619", "Si 2.718 -0.765 -1.792", "F -0.854 -0.259 0.094", "F 1.093 1.140 2.599", "N -0.971 -0.770 -2.973", "O -1.104 1.890 -1.974", "O -3.327 -2.138 -2.090", "O -3.539 -0.557 0.138", "H 1.418 3.756 -0.746", "H 1.085 3.901 1.638", "H 2.865 2.519 0.736", "H 2.839 -2.686 1.648", "H 3.539 -0.427 2.113", "H 2.011 -1.556 3.613", "H -2.886 0.654 4.207", "H -1.208 2.379 4.056", "H -0.615 0.173 4.858", "H -0.872 -0.807 -3.992", "H 3.305 -0.999 -3.134", "H 3.786 -0.947 -0.772", "H 2.232 0.631 -1.698", "H -0.126 -1.208 -2.522", "H -1.038 0.225 -2.665", "H 1.521 -2.806 -1.916", "H 0.958 -1.844 -0.678", "H -1.834 -1.283 -2.692", "H -0.644 2.559 -2.503", "H -0.574 1.812 -1.148", "H -4.096 -1.998 -2.663", "H -3.511 -1.607 -1.275", "H -3.823 -0.990 0.957", "H -2.575 -0.409 0.249"]}, "run_times": ["search by a learned potential (OrbMol-v2) plus a model of solvation (39 atoms): 1,345 s on 32 vCPUs (Intel Xeon).", "convergence of saddles, with the descents to their ends, by B3LYP-D4 in C-PCM water, in PySCF, 10 runs (39 atoms): 869 to 2,840 s each on 16 vCPUs (AMD EPYC, Intel Xeon).", "relaxation of the lowest candidates by B3LYP-D4 in C-PCM water, in PySCF, 5 runs (39 atoms): 178 to 1,572 s each on 16 vCPUs (AMD EPYC, Intel Xeon).", "vibrations by B3LYP-D4 in C-PCM water, in PySCF, 14 runs (39 atoms): 1,024 to 2,699 s each on 32 vCPUs (AMD EPYC, Intel Xeon).", "def2-TZVPD single points in PySCF, in four functionals in SMD water, and in ωB97M-V also in C-PCM and a vacuum, 13 runs (39 atoms): 1,263 to 2,781 s each on 8 vCPUs (AMD EPYC, Intel Xeon).", "search by a learned potential (OrbMol-v2) plus a model of solvation, 3 runs (17 to 22 atoms): 192 to 483 s each on 16 vCPUs (AMD EPYC).", "relaxation of the lowest candidates by B3LYP-D4 in C-PCM water, in PySCF, 2 runs (17 to 22 atoms): 213 to 299 s each on 8 vCPUs (AMD EPYC).", "vibrations by B3LYP-D4 in C-PCM water, in PySCF, 3 runs (17 to 22 atoms): 161 to 541 s each on 16 vCPUs (AMD EPYC).", "relaxation of the lowest candidates by B3LYP-D4 in C-PCM water, in PySCF, 3 runs (2 to 17 atoms): 12 to 150 s each on 4 vCPUs (AMD EPYC).", "search by a learned potential (OrbMol-v2) plus a model of solvation, 2 runs (2 to 7 atoms): 11 to 22 s each on 4 vCPUs (AMD EPYC).", "vibrations by B3LYP-D4 in C-PCM water, in PySCF, 2 runs (2 to 7 atoms): 7 to 32 s each on 4 vCPUs (AMD EPYC).", "def2-TZVPD single points in PySCF, in four functionals in SMD water, and in ωB97M-V also in C-PCM and a vacuum, 5 runs (2 to 22 atoms): 11 to 565 s each on 4 vCPUs (AMD EPYC, Intel Xeon)."]}